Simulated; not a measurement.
{"formula": "Ti5InGa3", "space_group": "P6_3/mcm", "property": "relaxed structure and formation energy", "method": {"name": "r²SCAN", "program": "dft", "known_error": "On alloys and other crystals with few anions or none in our tests, it missed measured formation enthalpies by 0.05 eV per atom and volumes by 1.5% on average. Its competing phases and elements may have used any of our builds. Put on one zero, their energies agreed within 0.13 meV per atom in nine of ten, but about one magnetic run in fifty ended in another state."}, "notes": ["A learned potential took the relaxation's first steps, and DFT finished it. No distortion of lower symmetry was looked for, except any that an order of spins or orbitals brings, so the crystal may be unstable against one.", "The hull is built from a list of measured and predicted phases of these elements, in the same method. Most of those were relaxed by a learned potential and then loosely by DFT, which in a few left the potential's cell as it was.", "In our tests the cohesive energies of 22 transition metals missed by 0.4 eV per atom on average, and a compound carries its elements' errors in proportion.", "The states at the Fermi level are averaged over about 0.1 eV.", "A label such as Ti1 counts that element's sites, in the structure's order.", "The formation energy is relative to ω-Ti (lower in r²SCAN than its usual form), tetragonal In and α-Ga.", "Our list of phases has no other structure of this formula, so none was compared."], "caution": "Some of these results are doubtful; see the notes after them.", "values": {"formation_energy_eV_per_atom": -0.384, "energy_above_hull_meV_per_atom": 86, "cohesive_energy_eV_per_atom": 4.2, "band_gap_eV": 0.0, "states_at_fermi_level_per_eV_per_atom": 0.63, "unenhanced_sommerfeld_coefficient_mJ_per_K2_per_mol_of_atoms": 1.49, "density_g_per_cm3": 6.27, "volume_Å3_per_atom": 16.58, "magnetic_order": "antiferromagnetic", "kind_of_order_is_decided_in_this_method": false, "net_moment_μB_per_formula_unit": 0.0, "dimensions_of_bonding": 3, "is_polar": false, "nearest_neighbours_Å": {"Ti–Ga": 2.55, "In–In": 2.75, "Ti–Ti": 2.75}, "neighbours": {"Ti1": "8 Ti (2 at 2.75 and 6 at 3.04 Å) and 6 Ga at 2.88 Å", "Ti2": "5 Ga (1 at 2.55, 2 at 2.70 and 2 at 2.77 Å), 2 In at 2.86 Å and 4 Ti at 3.04 Å", "In": "2 In at 2.75 Å, 6 Ti at 2.86 Å and 6 Ga at 3.18 Å", "Ga": "9 Ti at 2.55 to 2.88 Å and 2 In at 3.18 Å"}, "shortest_distances_of_other_pairs_Å": {"Ga–Ga": 3.51}, "lowest_mixture_of_other_formulas": [{"formula": "Ti5Ga3", "space_group": "I4/mcm", "share_of_atoms": 0.711, "formation_energy_eV_per_atom": -0.507, "structure_is_from": "the Materials Project"}, {"formula": "Ti2In5", "space_group": "P4/mbm", "share_of_atoms": 0.156, "formation_energy_eV_per_atom": -0.251, "structure_is_from": "the Materials Project"}, {"formula": "TiGa", "space_group": "P4/mmm", "share_of_atoms": 0.133, "formation_energy_eV_per_atom": -0.527, "structure_is_from": "the Materials Project"}], "energy_above_that_mixture_meV_per_atom": 86}, "structure": {"cell": {"a": 7.923, "c": 5.49}, "sites": [["Ti", "4d", "1/3", "2/3", 0], ["Ti", "6g", 0.3166, 0, 0.25], ["In", "2b", 0, 0, 0], ["Ga", "6g", 0.6383, 0, 0.25]], "relaxed_in": "r²SCAN", "before_relaxation": {"source": "a calculated one from the Alexandria database", "space_group": "P6_3/mcm", "cell": {"a": 7.966, "c": 5.514}, "sites": [["Ti", "4d", "1/3", "2/3", 0], ["Ti", "6g", 0.318, 0, 0.25], ["In", "2b", 0, 0, 0], ["Ga", "6g", 0.6395, 0, 0.25]]}}, "notes_on_the_results": {"notes": ["The magnetic order is undecided, since the lowest states are too close to rank with confidence. DFT often gives a metal weak moments that the real one lacks, so this one's may not be real."]}, "run_times": {"relaxation_and_ground_state": ["The learned potential PET-MAD, first guess at the structure, which DFT may not use (18 atoms): 8 s on 4 vCPUs (AMD EPYC).", "r²SCAN single point, 2 runs (18 atoms): 10 s (175 k-points, light settings) and 22 s (45 k-points, spin-polarised) on 4 vCPUs (Intel Xeon).", "r²SCAN single point, 20 runs (spin-polarised): from 10 s (18 atoms, 175 k-points, light settings) to 3.2 min (36 atoms, 144 k-points, light settings) on 16 vCPUs, summing to 16 min.", "r²SCAN relaxation, 2 runs (spin-polarised): 19 s (18 atoms, 175 k-points, 5 steps) and 96 s (36 atoms, 216 k-points, 4 steps) on 16 vCPUs (Intel Xeon).", "r²SCAN single point with band energies (36 atoms, 216 k-points, bands at 88 k-points, spin-polarised): 3.1 min on 16 vCPUs (Intel Xeon).", "Together these used 5.8 vCPU-hours."]}}